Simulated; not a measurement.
{"formula": "Y3AlO6", "space_group": "Cmc2_1", "property": "spin–orbit splittings at the band edges", "method": {"name": "r²SCAN with spin–orbit coupling", "program": "dft", "known_error": "In our tests on 11 semiconductors with no atom heavier than tellurium, r²SCAN's split-off energies were typically 5% under the measured ones (in Carrier and Wei, arXiv:cond-mat/0403409), while its gaps are usually too narrow, and its spin splittings have had only one test against measurement (Sakano et al., arXiv:1205.3005)."}, "notes": ["The bands, and so the gap, were made self-consistent with spin–orbit coupling, with no atom moved.", "Coordinates of k are in the reciprocal axes of the conventional cell.", "The remaining notes are on the crystal's structure and ground state.", "The gap in r²SCAN is typically 20 to 30% too narrow, by our tests."], "caution": "The crystal's structure or ground state is in some doubt; see the notes after the results.", "values": {"r²SCAN_gap_without_the_coupling_eV": 5.1, "r²SCAN_gap_with_the_coupling_eV": 5.1, "valence_top_at": "near k = (0.04, 1, 0)", "conduction_bottom_at": "Γ", "valence_spin_splitting_meV": 1, "valence_spin_splitting_coefficient_α_eV_Å": "under 0.05", "conduction_spin_splitting_meV": 0, "conduction_spin_splitting_coefficient_α_eV_Å": "under 0.05"}, "structure": {"cell": {"a": 8.818, "b": 11.051, "c": 5.354}, "sites": [["Y", "4a", 0, 0.1032, 0], ["Y", "8b", 0.1927, 0.394, 0.0447], ["Al", "4a", 0, 0.3056, 0.5815], ["O", "4a", 0, 0.2864, 0.254], ["O", "4a", 0, 0.4548, 0.7069], ["O", "8b", 0.1531, 0.238, 0.7454], ["O", "8b", 0.1605, 0.0158, 0.2738]], "relaxed_in": "r²SCAN", "starting_structure": "a calculated one from the Materials Project"}, "ground_state": {"method": "r²SCAN", "program": "dft", "energy_above_hull_meV_per_atom": 15, "magnetic_order": "none"}, "notes_on_the_results": {"notes": ["Without the coupling, neither edge is a threefold level that lies clear of the other bands, so no split-off energy is given.", "Spins at the valence edge: the band's two branches lie within 1 meV of each other. Near the zone-boundary point k = (0, 1, 0) they have no splitting that is linear in k, or one with a coefficient under 0.05 eV Å.", "Spins at the conduction edge: the band's two branches lie within 1 meV of each other. Near Γ they have no splitting that is linear in k, or one with a coefficient under 0.05 eV Å.", "The remaining notes are on the crystal's structure and ground state.", "Learned potentials relaxed some other structures of this formula and put them higher, and DFT didn't calculate them, so one may still be lower."]}, "run_times": {"this_property": ["r²SCAN+SOC single point with band energies (20 atoms, 48 k-points, with a search for the band edges): 3.2 min on 16 vCPUs (AMD EPYC)."]}}